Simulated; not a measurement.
{"formula": "Sr2SnF8", "space_group": "Cm", "property": "Mössbauer parameters", "of": {"nucleus": "119Sn"}, "method": {"name": "r²SCAN", "program": "dft", "known_error": "In our tests its isomer shifts missed 27 measured ones by 0.12 mm/s on average, and its splittings were typically a quarter off, and too large for tin(II)."}, "notes": ["The parameters are for atoms at rest. Velocities are for the γ ray of 23.87 keV. The splitting has the sign of eQVzz, for the excited level's tabulated quadrupole moment Q of −132 mb (Stone, IAEA, INDC(NDS)-0833, 2021).", "The isomer shift is against CaSnO₃ or SnO₂, from the density at the nucleus by a straight line that is fitted to the measured shifts of 27 sites. How well it ranks similar crystals hasn't been tested.", "Spin–orbit coupling is left out, which can move the gradients at and beside Sn. In our tests it moved some heavy elements' by next to nothing, and Bi's in Bi₂Se₃ by over half.", "The remaining notes are on the crystal's structure and ground state.", "The gap of a halide in r²SCAN is typically 25 to 35% too narrow, by our tests."], "values": {"sites": {"Sn": {"isomer_shift_mm_per_s": -0.32, "quadrupole_splitting_mm_per_s": -1.05, "Vzz_1e21_V_per_m2": 12.7, "asymmetry": 0.1, "Vzz_axis": "at 72° to its shortest bond (to F)"}}}, "structure": {"cell": {"a": 6.252, "b": 14.396, "c": 4.02, "beta": 125.55}, "sites": [["Sr", "4b", 0, 0.1691, 0], ["Sn", "2a", 0.4877, 0, 0.0624], ["F", "2a", 0.1696, 0, 0.0897], ["F", "2a", 0.6237, 0, 0.6804], ["F", "4b", 0.0042, 0.2716, 0.4955], ["F", "4b", 0.2699, 0.4039, 0.3077], ["F", "4b", 0.2839, 0.1106, 0.7415]], "relaxed_in": "r²SCAN", "starting_structure": "a calculated one from the Alexandria database"}, "ground_state": {"method": "r²SCAN", "program": "dft", "energy_above_hull_meV_per_atom": 36, "magnetic_order": "none"}, "notes_on_the_results": {"notes": ["By Löwdin's projections, Sn's valence shell holds 0.70 s and 1.22 p electrons, of which the p orbital along the axis of Vzz holds 0.40 electrons, and the two across it 0.41 each on average. These counts move charge from anions to cations, so they compare only between sites with like neighbours, and to about 0.03 electron. In our tests an imbalance of under 0.2 electron followed the gradient poorly. In a few test crystals an s electron was worth about +3.6 mm/s of shift, and a p electron −0.4.", "The remaining notes are on the crystal's structure and ground state.", "Another structure of this formula, one from Alexandria in space group C2/m, lies 28 meV per atom below the crystal."]}, "run_times": {"this_property": ["r²SCAN single point with electric field gradients (11 atoms, 270 k-points): 29 s on 4 vCPUs (Intel Xeon).", "r²SCAN single point (11 atoms, 270 k-points): 31 s on 4 vCPUs (AMD EPYC).", "Together these used 4.0 vCPU-minutes."]}}